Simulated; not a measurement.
{"formula": "PrRhIn5", "space_group": "P4/mmm", "property": "plasma frequency and Fermi velocity", "method": {"name": "r²SCAN", "program": "Our DFT code and BoltzTraP2 26.3.1", "known_error": "In our tests on 28 metals, its plasma frequencies missed the measured ones by 13% in the median and were mostly too high, most of all in the magnets Fe and FeSn, at 1.7 and 2.6 times the measured."}, "notes": ["BoltzTraP2 interpolated the bands from 312 irreducible k-points. The sums over the Fermi surface are at 300 K, without spin–orbit coupling. The plasma frequency is Drude's, unscreened. All electrons are taken to have one mean free path λ, which isn't calculated. Correlations that make electrons heavier are left out.", "The remaining notes are on the crystal's structure and ground state.", "Pr is calculated as trivalent, with its 4f electrons held in the core, so their moment and levels are left out. Its PAW file is pslibrary's, regenerated with an added f projector that was set by agreement with VASP."], "values": {"plasma_frequency_eV": 4.88, "rms_fermi_velocity_1e5_m_per_s": 9.01, "resistivity_times_mean_free_path_1e-16_ohm_m2": 19.3, "lowest_plasma_frequency_eV": 4.12, "highest_plasma_frequency_eV": 5.21, "resistivity_times_mean_free_path_along_best_axis_1e-16_ohm_m2": 17.1, "resistivity_times_mean_free_path_along_worst_axis_1e-16_ohm_m2": 26.1}, "structure": {"cell": {"a": 4.671, "c": 7.599}, "sites": [["Pr", "1a", 0, 0, 0], ["Rh", "1b", 0, 0, 0.5], ["In", "1c", 0.5, 0.5, 0], ["In", "4i", 0, 0.5, 0.3068]], "relaxed_in": "r²SCAN", "starting_structure": "a calculated one from the Materials Project"}, "ground_state": {"method": "r²SCAN", "program": "our DFT code", "energy_above_hull_meV_per_atom": 0, "magnetic_order_without_4f_moments": "none"}, "notes_on_the_results": {"notes": ["The plasma frequency is 5.21 eV in the ab plane and 4.12 along c, with a root mean square of 4.88. On their own k-mesh, these sums have 0.27 states per eV and atom at the Fermi level.", "The resistivity times λ is 17.1 × 10⁻¹⁶ Ω m² in the ab plane and 26.1 along c, with a harmonic mean of 19.3."]}, "run_times": {"this_property": ["Our DFT code, r²SCAN single point with band energies, 2 runs (7 atoms, 294 k-points): 12 s (bands at 56 k-points) and 20 s (bands at 128 k-points) on 4 vCPUs (AMD EPYC).", "Our DFT code, r²SCAN single point with band energies, 3 runs (7 atoms, 294 k-points): from 10 s to 12 s (both of those: bands at 320 k-points) on 16 vCPUs (AMD EPYC), summing to 33 s.", "BoltzTraP2, band interpolation and Boltzmann transport, 3 runs (7 atoms, 5 bands): from 7 s (56 irreducible k-points) to 9 s (312 irreducible k-points) on 4 vCPUs (AMD EPYC), summing to 23 s.", "Together these used 12 vCPU-minutes."]}}